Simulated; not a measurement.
{"series": "Capture at the levels of Al_Si–Ga_Si in silicon", "what_changes": "the charge", "about": "These values are gathered from the members' own records, and the series may have further members that aren't given here. A pair of members is compared in the methods that have both. The methods disagree on it if two put it in opposite orders, each by more than any stated margin, and it's otherwise too close to tell if one is within that margin. Signs are counted likewise. A percentage is null where the mean size is within the margin. Agreement between methods doesn't show that they're right.", "quantities": [{"quantity": "the level above the valence band, in eV", "methods_and_checks": ["DFT, in supercells of 120 to 224 sites, with the screened hybrid HSE06, r²SCAN with 1/ε∞ of exact exchange (DD-r²SCAN), the middle-range hybrid HISS and plain r²SCAN. Each has its own band edges and its own curves, along the line between the two charges' minima. A small v is a vacancy. HSE06's levels passed their lab check, missing 55 measured ones, mostly in Si, Ge and GaN, by 0.13 eV on average (10% of the gap), while HISS's and r²SCAN's failed it. HSE06's differences within a host missed by 0.14 eV, nearly their own mean size, its only three in oxides were about 0.4 eV too shallow, and no gate oxide or silicon nitride was checked."], "members": [{"member": "(0/-1)", "HSE06": 0.49, "DD-r²SCAN": 0.4, "HISS": 0.64, "r²SCAN": 0.24}, {"member": "(-1/-2)", "note": "Its own record has further notes.", "HSE06": 0.96, "DD-r²SCAN": 0.94, "HISS": 1.18, "r²SCAN": 0.73}], "agreement": {"margin": 0.03, "all methods": {"on_each_member's_sign": {"disagree": 0}, "on_each_pair's_order": {"disagree": 0}}, "DD-r²SCAN against HSE06": {"on_each_member's_sign": {"disagree": 0}, "on_each_pair's_order": {"disagree": 0}, "mean_difference": -0.055, "mean_absolute_difference_as_percent_of_the_mean_size": 7.6, "mean_absolute_difference_in_changes_between_members_as_percent_of_their_mean_size": 14.9}, "HISS against HSE06": {"on_each_member's_sign": {"disagree": 0}, "on_each_pair's_order": {"disagree": 0}, "mean_difference": 0.185, "mean_absolute_difference_as_percent_of_the_mean_size": 25.5, "mean_absolute_difference_in_changes_between_members_as_percent_of_their_mean_size": 14.9}, "r²SCAN against HSE06": {"on_each_member's_sign": {"disagree": 0}, "on_each_pair's_order": {"disagree": 0}, "mean_difference": -0.24, "mean_absolute_difference_as_percent_of_the_mean_size": 33.1, "mean_absolute_difference_in_changes_between_members_as_percent_of_their_mean_size": 4.3}}}, {"quantity": "the mean of the two charges' relaxation energies, in eV", "methods_and_checks": ["DFT, in supercells of 120 to 224 sites, with the screened hybrid HSE06, r²SCAN with 1/ε∞ of exact exchange (DD-r²SCAN), the middle-range hybrid HISS and plain r²SCAN. Each has its own band edges and its own curves, along the line between the two charges' minima. A small v is a vacancy. These missed their lab check: 20 in HSE06, mostly in GaN, were too large by 0.17 eV on average (53% of their mean), as an offset and not a factor, though changes within a host were good to 28%."], "members": [{"member": "(0/-1)", "HSE06": 0.27, "DD-r²SCAN": 0.21, "HISS": 0.35, "r²SCAN": 0.14}, {"member": "(-1/-2)", "note": "Its own record has further notes.", "HSE06": 0.21, "DD-r²SCAN": 0.2, "HISS": 0.24, "r²SCAN": 0.17}], "agreement": {"margin": 0.03, "all methods": {"on_each_member's_sign": {"disagree": 0}, "on_each_pair's_order": {"agree": 0, "disagree": 0}}, "DD-r²SCAN against HSE06": {"on_each_member's_sign": {"disagree": 0}, "on_each_pair's_order": {"agree": 0, "disagree": 0}, "mean_difference": -0.035, "mean_absolute_difference_as_percent_of_the_mean_size": 14.6, "mean_absolute_difference_in_changes_between_members_as_percent_of_their_mean_size": 83.3}, "HISS against HSE06": {"on_each_member's_sign": {"disagree": 0}, "on_each_pair's_order": {"disagree": 0}, "mean_difference": 0.055, "mean_absolute_difference_as_percent_of_the_mean_size": 22.9, "mean_absolute_difference_in_changes_between_members_as_percent_of_their_mean_size": 83.3}, "r²SCAN against HSE06": {"on_each_member's_sign": {"disagree": 0}, "on_each_pair's_order": {"agree": 0, "disagree": 0}, "mean_difference": -0.085, "mean_absolute_difference_as_percent_of_the_mean_size": 35.4, "mean_absolute_difference_in_changes_between_members_as_percent_of_their_mean_size": 150.0}}}, {"quantity": "the classical barrier to capturing an electron, in eV, where the level is in the gap and the curves give one under 2.5", "methods_and_checks": ["DFT, in supercells of 120 to 224 sites, with the screened hybrid HSE06, r²SCAN with 1/ε∞ of exact exchange (DD-r²SCAN), the middle-range hybrid HISS and plain r²SCAN. Each has its own band edges and its own curves, along the line between the two charges' minima. A small v is a vacancy. These missed their lab check: half of 16 in HSE06 were 0.12 to 2.3 eV where the measured activation energy is under 0.09, so a high one doesn't show that the real capture is slow."], "members": [{"member": "(0/-1)", "note": "HSE06's, DD-r²SCAN's and HISS's rest on an extended curve.", "HSE06": 0.07, "HISS": 0.07}, {"member": "(-1/-2)", "note": "Its own record has further notes.", "HSE06": 0.0, "DD-r²SCAN": 0.0, "HISS": 0.0, "r²SCAN": 0.02}]}, {"quantity": "the classical barrier to capturing a hole, in eV, where the level is in the gap and the curves give one under 2.5", "methods_and_checks": ["DFT, in supercells of 120 to 224 sites, with the screened hybrid HSE06, r²SCAN with 1/ε∞ of exact exchange (DD-r²SCAN), the middle-range hybrid HISS and plain r²SCAN. Each has its own band edges and its own curves, along the line between the two charges' minima. A small v is a vacancy. These missed their lab check: half of 16 in HSE06 were 0.12 to 2.3 eV where the measured activation energy is under 0.09, so a high one doesn't show that the real capture is slow."], "members": [{"member": "(0/-1)", "note": "HSE06's and DD-r²SCAN's rest on an extended curve."}, {"member": "(-1/-2)", "note": "Its own record has further notes. HSE06's, DD-r²SCAN's, HISS's and r²SCAN's rest on an extended curve."}]}]}